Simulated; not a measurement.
{"formula": "LaCoSi2", "space_group": "Cmcm", "property": "magnetic ground state among collinear orders", "method": {"name": "r²SCAN", "program": "dft", "known_error": "On metals of V to Ni other than oxides and halides in our tests, it told rightly whether a magnet has a net moment or is an antiferromagnet in 82 of 96, made strong magnets' net moments 14% too large on average, and gave moments to 13 of 22 that have no magnetic order. Its competing phases and elements may have used any of our builds. Put on one zero, their energies agreed within 0.13 meV per atom in nine of ten, but about one magnetic run in fifty ended in another state."}, "notes": ["The moments are spins alone, and a site's is that within a sphere whose radius is about 0.4 of its atom's shortest bond.", "r²SCAN puts the magnetic metals Cr, Fe and Co too low in energy beside many of their compounds, so one that has been made can seem unstable, most of all where that element is among its competing phases.", "Plain r²SCAN's moments in the antiferromagnetic metals that we tested were about right where the measured ones are large, but 1 to 2 μB too high where those are about 2 μB or less. Plain r²SCAN also gives moments, small or large, to many metals that have no magnetic order."], "caution": "Some of these results are doubtful; see the notes after them.", "structure": {"cell": {"a": 4.238, "b": 16.627, "c": 4.08}, "sites": [["La", "4c", 0, 0.1089, 0.25], ["Co", "4c", 0, 0.3191, 0.25], ["Si", "4c", 0, 0.4568, 0.25], ["Si", "4c", 0, 0.7498, 0.25]], "relaxed_in": "r²SCAN", "starting_structure": "a calculated one from the Materials Project"}, "values": {"magnetic_order": "antiferromagnetic", "kind_of_order_is_decided_in_this_method": false, "net_moment_μB_per_formula_unit": 0.0, "site_moments_μB": {"Co": [0.55, -0.55]}, "list_of_orders": [{"order": "the ground state's order (spins opposed in half of the Co–Co pairs at 3.71 Å)", "energy_meV_per_magnetic_atom": -2.7}, {"order": "no moments", "energy_meV_per_magnetic_atom": 0}]}, "ground_state": {"method": "r²SCAN", "program": "dft", "energy_above_hull_meV_per_atom": 26}, "notes_on_the_results": {"notes": ["By their coarse meshes of k-points, the list's energies can be several meV off.", "The crystal lies 26 meV per atom above another structure of this formula, one from Alexandria in space group R-3m.", "The magnetic order is undecided, since the lowest states are too close to rank with confidence. The values are for one of them. Spins are opposed in half of the Co–Co pairs at 3.73 Å and in all at 4.08 Å. The spins form alternating (111) layers, 2.9 Å apart. Only some starts reach its moments, and DFT often gives such a metal moments that the real one lacks, so this one's may not be real.", "This is the lowest state found from 11 collinear starts. The list's distances and energies, per Co, are from rougher runs with fewer k-points, on the structure relaxed from parallel spins. With the two compared states relaxed and with the full k-points, this state lies 2.5 meV per Co below the state without moments."]}}